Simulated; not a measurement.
{"step": "Si2H6* → 2 SiH3*", "face": "CoSi₂(110)", "about": "Part of a network of reactions for the thermal atomic layer deposition of CoSi2 on itself. The slab was cut from the crystal at rev-vdW-DF2's lattice (a = 5.349 Å), and is 7.6 Å thick, with its lowest 60% of atoms held and Co and Si outermost. In rev-vdW-DF2 its surface energy is 16% above that of the lowest face that was tried, (111), at chemical potentials midway between those of the film's equilibria with its two neighbouring solids. In rev-vdW-DF2's tests of this slab with Cl, CO and an adatom, a finer k-mesh than the energies' moved an energy of adsorption by up to 0.03 eV (1.8%), a wider cell (where the site was the same) by 0.02 eV (1.3%), and more held layers by 0.03 eV (1.8%), where the percentages are of those energies' mean size.", "method": "Plane-wave PAW DFT in our DFT code. rev-vdW-DF2 made the structures and vibrations, from starts that learned potentials proposed, and r²SCAN+rVV10, optB88-vdW and RPBE are single points on those structures. optB88-vdW is close kin to rev-vdW-DF2, so their agreement shows little, and RPBE has no dispersion, so it binds large fragments too weakly. A star marks what is adsorbed. Each fragment is alone in its cell on a clean face, where a film that grows is crowded and rough. Energies are electronic, with no zero-point energy unless they say so. The slab is Co30Si60, with its lowest 54 atoms held, in a cell of 1.21 nm² by 27.5 Å, with a dipole correction. Its k-mesh is 2×2 shifted for structures and 3×3 shifted for energies, which are extrapolated from a Gaussian smearing of 0.2 eV. Each energy had a search for lower electronic states. rev-vdW-DF2's also tested for a magnet, and the other methods have spin only where it found one. Wavenumbers are with the slab held still, so by the reduced mass the stretch of a bond to one of its atoms is too low, by up to about half where that atom is much the lighter. Reactants and products are each at their lowest found, and apart, from runs that aren't among those timed here. For a metal complex that any cycle doses, a whole silane, H2, O2, O3 and N2O, that is only among the forms in which it lands from the gas. Free molecules and solids were relaxed in rev-vdW-DF2 too, in cells and meshes of their own, and each method has one cutoff for them and the slab. Atoms count as bonded within 1.22 times the sum of their covalent radii plus 0.1 Å, and hollows of different stacking aren't told apart.", "search": "The learned potential PET-MAD began 18 scans and 40 guesses with the bonds half made, and refined the lowest. DFT tried 1 of the lowest paths, and a lower one may exist. Moves between sites and conformers are taken to be faster than the step. One calculator jumped between all these structures, which is the likely cause of any warning on its trajectory's energy.", "known_errors": ["Against 15 barriers of small molecules on Ru, Rh, Ir and NiAl, derived from measurements (three are those of functionals that match molecular beams, one of them RPBE), the mean absolute error was 0.41 eV (46% of the mean size) in rev-vdW-DF2, 0.50 (55%) in r²SCAN+rVV10, 0.35 (39%) in optB88-vdW and 0.16 (18%) in RPBE. On average rev-vdW-DF2 put the 7 from the gas 0.56 eV (77%) too low, the 5 splittings on the surface 0.29 eV (31%) too low and the 3 recombinations 0.28 eV (22%) too high. In rev-vdW-DF2, 29 differences between them of over 0.2 eV (0.87 on average) were 58% off, and 86% had the right sign. So rev-vdW-DF2 missed our pass mark (0.2 eV and 25%, with differences under 50% off and 85% right in sign). RPBE met it. Trends between faces are barely tested. No measured case had a halogen, a precursor or a large ligand, or was on Mo or a silicide.", "A random 162 steps were searched again on PET-MAD alone, about three times as hard and from another seed. In rev-vdW-DF2 its top was over 0.1 eV lower (about 14% of a typical barrier) in 24, and that much higher in 11. Only 10 of the lower ones were converged saddles that lead to the products, and those were at most 0.5 eV lower.", "As a test of the program alone, VASP made r²SCAN+rVV10 single points on the same structures for 1099 steps of smaller fragments without spin. Its barriers differed from our DFT code's by a mean 0.004 eV (0.6% of their mean size), and by at most 0.03."], "outcome": "In DFT a rough band between a minimum of the reactants and one of the products showed no saddle above both, so the top is the highest minimum on it.", "top_above_the_free_molecule_eV": {"rev-vdW-DF2": -0.28, "r²SCAN+rVV10": -0.28, "optB88-vdW": -0.35, "RPBE": 0.15, "range": "0.50 eV, 189% of their mean size (0.07 eV without RPBE)", "signs": "differ, but only by RPBE's"}, "rates": {"about": "By transition-state theory, at kT/h over the highest in free energy of the top and the two sides, with no tunnelling, diffusion or count of equivalent paths. Where two fragments meet, a constant is per site, and is to be multiplied by both coverages. The adsorbate's atoms vibrate harmonically on a rigid slab, with imaginary modes and those under 50 cm⁻¹ raised to that, which understates the entropy of what is loosely bound.", "°C": [200, 300, 400], "backward": {"rev-vdW-DF2_zero_point_change_to_the_top_eV": -0.01, "rev-vdW-DF2_prefactor_over_the_top_at_300_°C_per_s": "1.1e+16", "log10_rate_constant_per_s": {"rev-vdW-DF2": [-4.1, -0.4, 2.2], "r²SCAN+rVV10": [-8.7, -4.2, -1.0], "optB88-vdW": [-1.8, 1.5, 3.8], "RPBE": [0.7, 3.5, 5.5], "range": [9.4, 7.7, 6.5], "range_without_RPBE": [6.9, 5.7, 4.8]}}}, "in_rev-vdW-DF2": {"apart": {"SiH3*": "Si to 1 Co and 1 Si; H to 1 Co"}, "along_the_path": {"before": {"eV_against_the_top_on_the_structures_mesh": 0.0, "parting_Si1–Si5_Å": 2.35, "bonded": "no bond to the slab"}, "top": {"eV_against_the_top_on_the_structures_mesh": 0.0, "parting_Si1–Si5_Å": 2.35, "bonded": "no bond to the slab"}, "after": {"eV_against_the_top_on_the_structures_mesh": -1.88, "parting_Si1–Si5_Å": 3.93, "bonded": "Si to 1 Co and 1 Si (×2); H to 1 Co (×2)"}}, "at_the_top": {"bonds_to_the_slab_Å": "none, and the nearest contact is 3.25 Å", "own_bonds_Å": {"Si1–H2": 1.5, "Si1–H3": 1.5, "Si1–H4": 1.5, "Si1–Si5": 2.35, "Si5–H6": 1.5, "Si5–H7": 1.49, "Si5–H8": 1.49}, "bader_charge_e": -0.03, "bader_charges_e": {"Si1": 1.93, "H2": -0.65, "H3": -0.65, "H4": -0.64, "Si5": 1.94, "H6": -0.65, "H7": -0.65, "H8": -0.66}, "work_function_eV": {"clean": 5.09, "with_it": 5.04}, "largest_move_of_a_slab_atom_Å": 0.04, "wavenumbers_cm-1": "23 29 38 51 66 72 169 354 358 414 600 607 804 882 903 907 921 922 2133 2141 2143 2145 2154 2155", "structure_Å": "Si1 0.00 0.00 3.91; H2 1.15 0.77 3.35; H3 -0.19 -1.23 3.08; H4 0.33 -0.41 5.31; Si5 -1.95 1.31 3.94; H6 -1.74 2.49 4.83; H7 -3.10 0.51 4.45; H8 -2.29 1.81 2.57"}}, "notes": ["Si2H6* has no energy, as it relaxed to 2 SiH2* + 2 H*."], "doubts": ["Some of these results are doubtful; see the notes after them."], "notes_on_the_results": {"doubts": ["On PET-MAD the molecule broke as it landed in 38 of 40 tries, so it probably also has a faster way to split than this one."]}, "run_times": ["a search for a fragment's poses with the learned potential PET-MAD (98 atoms): 505 s on 16 vCPUs (AMD EPYC).", "a search for a step's saddles with the learned potential PET-MAD (98 atoms): 3,369 s on 16 vCPUs (Intel Xeon).", "rev-vdW-DF2 search for a saddle and its ends in our DFT code, with the learned potential PET-MAD choosing the steps (98 atoms): 873 s on 16 vCPUs (AMD EPYC).", "rev-vdW-DF2 relaxation of a slab in our DFT code (90 atoms): 25 s on 16 vCPUs (AMD EPYC).", "rev-vdW-DF2 single point on a slab in our DFT code, with a search for lower electronic states, 3 runs (90 to 98 atoms): 54 to 509 s each on 16 vCPUs (AMD EPYC, Intel Xeon).", "r²SCAN+rVV10 single point on a slab in our DFT code, with a search for lower electronic states, 2 runs (90 to 98 atoms): 262 to 295 s each on 16 vCPUs (Intel Xeon).", "optB88-vdW single point on a slab in our DFT code, with a search for lower electronic states, 2 runs (90 to 98 atoms): 58 to 86 s each on 16 vCPUs (AMD EPYC).", "RPBE single point on a slab in our DFT code, with a search for lower electronic states, 2 runs (90 to 98 atoms): 40 to 65 s each on 16 vCPUs (AMD EPYC).", "rev-vdW-DF2 force constants of an adsorbate by finite differences in our DFT code, 2 runs (98 atoms): 366 to 1,032 s each on 16 vCPUs (AMD EPYC, Intel Xeon)."]}